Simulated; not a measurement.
{"formula": "RbPuI4", "space_group": "C2/m", "property": "relaxed structure and formation energy", "method": {"name": "r²SCAN+rVV10", "program": "dft", "known_error": "On compounds of Pa to Cm in our tests, with or without rVV10, it missed over 50 measured formation enthalpies by 0.07 to 0.08 eV per atom and 147 volumes by 2.2% on average."}, "notes": ["A learned potential took the relaxation's first steps, and DFT finished it. No distortion of lower symmetry was looked for, except any that an order of spins or orbitals brings, so the crystal may be unstable against one.", "The values with spin–orbit coupling rest on a further run, with no atom moved and the spins started along c. All the others leave it out. With Pa to Cm we haven't tested the coupling's effect on the formation energy against measurement, and it can differ much between functionals and between programs.", "The hull is built from a list of measured and predicted phases of these elements, in the same method. Most of those were relaxed by a learned potential and then loosely by DFT, which in a few left the potential's cell as it was.", "In our tests the cohesive energies of Th to Cm missed by up to 1 eV per atom.", "The density takes Pu's mass number as 244.", "A label such as I1 counts that element's sites, in the structure's order.", "The formation energy is relative to bcc Rb, distorted δ-Pu (not its usual form, antiferromagnetic in r²SCAN+rVV10, unlike the real metal) and solid I₂.", "Our list of phases has no other structure of this formula, so none was compared.", "A partly filled 5f shell has several states in r²SCAN, and a calculation can end in one that is up to 0.1 eV per atom above the lowest, with another gap and another ranking of the magnetic orders.", "The moments on plutonium are the spins alone, without the orbital moment, which opposes the spin and is usually as large or larger. The real moments on plutonium, and their order, may be quite different, or they may vanish. With five 5f electrons plutonium's real moment is about 1 μB at most, and with six it is zero, so a larger spin here doesn't mean a larger real moment.", "Plutonium has no stable isotope, so this crystal is radioactive.", "With spin–orbit coupling a gap in r²SCAN+rVV10 is usually too narrow, so it needn't be nearer the real one than the gap without.", "r²SCAN+rVV10 can choose the wrong magnetic order, or give one to a crystal that really has none."], "caution": "Some of these results are doubtful; see the notes after them.", "values": {"formation_energy_eV_per_atom": -1.487, "energy_above_hull_meV_per_atom": 59, "cohesive_energy_eV_per_atom": 3.21, "band_gap_eV": 0.83, "gap_is_direct": false, "least_direct_gap_eV": 0.86, "density_g_per_cm3": 4.95, "volume_Å3_per_atom": 46.77, "magnetic_order": "ferromagnetic", "kind_of_order_is_decided_in_this_method": false, "net_moment_μB_per_formula_unit": 5.0, "formation_energy_with_spin_orbit_eV_per_atom": -1.455, "band_gap_with_spin_orbit_eV": 0.68, "dimensions_of_bonding": 2, "is_polar": false, "nearest_neighbours_Å": {"Pu–I": 3.05, "Rb–I": 3.64}, "neighbours": {"Rb": "6 I (4 at 3.64 and 2 at 3.66 Å) [RbI₆ octahedron, angles 73 to 107°]", "Pu": "6 I (2 at 3.05 and 4 at 3.14 Å) [PuI₆ octahedron, angles 83 to 97°]", "I1": "2 Pu at 3.14 Å (97° apart) and 1 Rb at 3.66 Å", "I2": "1 Pu at 3.05 Å and 2 Rb at 3.64 Å"}, "lowest_mixture_of_other_formulas": [{"formula": "Rb2PuI5", "space_group": "Pnma", "share_of_atoms": 0.667, "formation_energy_eV_per_atom": -1.611, "structure_is_by_analogy": true}, {"formula": "PuI3", "space_group": "Cmcm", "share_of_atoms": 0.333, "formation_energy_eV_per_atom": -1.414, "structure_is_from": "the Materials Project"}], "energy_above_that_mixture_meV_per_atom": 59}, "structure": {"cell": {"a": 13.581, "b": 4.727, "c": 9.063, "beta": 105.29}, "sites": [["Rb", "2a", 0, 0, 0], ["Pu", "2d", 0, 0.5, 0.5], ["I", "4i", 0.1257, 0, 0.4106], ["I", "4i", 0.3606, 0, 0.175]], "relaxed_in": "r²SCAN+rVV10", "before_relaxation": {"source": "a calculated one from the Alexandria database", "space_group": "C2/m", "cell": {"a": 14.694, "b": 4.731, "c": 9.263, "beta": 104.74}, "sites": [["Rb", "2a", 0, 0, 0], ["Pu", "2d", 0, 0.5, 0.5], ["I", "4i", 0.1191, 0, 0.4155], ["I", "4i", 0.3742, 0, 0.1814]]}}, "notes_on_the_results": {"notes": ["Another state ties with parallel spins, which are shown by convention.", "The lowest orders that were compared lie within 1 meV per magnetic atom of each other, so in this method the crystal would order only below about 10 K, if at all, unless other pairs of spins couple more strongly.", "Through its 6 I, Pu shares edges with 2 Pu. That count leaves out Rb.", "The strongest bonds, judged by their lengths, form layers, and the shortest contact between those is I–I at 4.09 Å.", "The magnetic order is undecided, since the lowest states are too close to rank with confidence.", "The gap depends on the order: in r²SCAN+rVV10 and on the same k-points, another state, with opposed spins and no net moment, has a gap that is 0.20 eV wider.", "The band gap is indirect, from Γ to a point near k = (0, 0.48, 0). Both edges of the gap belong to the majority spin. The least direct gap within one spin lies at a point near k = (0, 0.48, 0). r²SCAN puts the filled 5f levels of plutonium too high and the empty ones too low, so the real gap may be much wider than r²SCAN's, as it was by 1.5 to 2 eV in our tests of three dioxides. Here k is in the reciprocal axes of the conventional cell.", "Spin–orbit coupling changes the gap by at most a third, and on average narrows the direct gaps by under a third of the least one, so the bands are taken not to be inverted by it."]}, "run_times": {"relaxation_and_ground_state": ["The learned potential PET-OMat, first guess at the structure, which DFT may not use (6 atoms): 7 s on 4 vCPUs (Intel Xeon).", "r²SCAN+rVV10 single point, 8 runs (spin-polarised): from 73 s (6 atoms, 48 k-points, light settings) to 2.6 min (12 atoms, 24 k-points, light settings) on 4 vCPUs (Intel Xeon), summing to 15 min.", "r²SCAN+rVV10 single point, 6 runs (spin-polarised): from 32 s (12 atoms, 24 k-points, light settings) to 66 s (6 atoms, 192 k-points) on 16 vCPUs, summing to 5.0 min.", "r²SCAN+rVV10 relaxation, 5 runs (spin-polarised): from 47 s (6 atoms, 72 k-points, 2 steps) to 5.4 min (6 atoms, 72 k-points, 13 steps) on 16 vCPUs (Intel Xeon), summing to 13 min.", "r²SCAN+rVV10 single point with band energies, 2 runs (6 atoms, 180 k-points, spin-polarised): 65 s (bands at 16 k-points) and 90 s (bands at 154 k-points) on 16 vCPUs (Intel Xeon).", "r²SCAN+rVV10 single point with band energies (6 atoms, 48 k-points, bands at 13 k-points, spin-polarised): 2.0 min on 4 vCPUs (Intel Xeon).", "r²SCAN+rVV10+SOC single point with band energies, 2 runs (6 atoms, 48 k-points): 1.8 min (bands at 13 k-points) and 6.2 min (with a search for the band edges over many further k-points) on 16 vCPUs (Intel Xeon).", "Together these used 8.7 vCPU-hours."]}}